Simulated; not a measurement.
{"formula": "Mg3PdCu2", "space_group": "P4/mmm", "property": "plasma frequency and Fermi velocity", "method": {"name": "r²SCAN", "program": "The DFT code and BoltzTraP2 26.3.1", "known_error": "In our tests on 28 metals, its plasma frequencies missed the measured ones by 13% in the median and were mostly too high, most of all in the magnets Fe and FeSn, at 1.7 and 2.6 times the measured."}, "notes": ["BoltzTraP2 interpolated the bands from 1320 irreducible k-points. The sums over the Fermi surface are at 300 K, without spin–orbit coupling. The plasma frequency is Drude's, unscreened. All electrons are taken to have one mean free path λ, which isn't calculated. Correlations that make electrons heavier are left out."], "values": {"plasma_frequency_eV": 7.65, "rms_fermi_velocity_1e5_m_per_s": 10.5, "resistivity_times_mean_free_path_1e-16_ohm_m2": 9.03, "lowest_plasma_frequency_eV": 7.21, "highest_plasma_frequency_eV": 7.86, "resistivity_times_mean_free_path_along_best_axis_1e-16_ohm_m2": 8.43, "resistivity_times_mean_free_path_along_worst_axis_1e-16_ohm_m2": 10.5}, "structure": {"cell": {"a": 3.126, "c": 9.454}, "sites": [["Mg", "1a", 0, 0, 0], ["Mg", "2g", 0, 0, 0.3321], ["Pd", "1d", 0.5, 0.5, 0.5], ["Cu", "2h", 0.5, 0.5, 0.1654]], "relaxed_in": "r²SCAN", "starting_structure": "a calculated one from the Alexandria database"}, "ground_state": {"method": "r²SCAN", "program": "dft", "energy_above_hull_meV_per_atom": 48, "magnetic_order": "none"}, "notes_on_the_results": {"notes": ["The plasma frequency is 7.86 eV in the ab plane and 7.21 along c, with a root mean square of 7.65. On their own k-mesh, these sums have 0.32 states per eV and atom at the Fermi level.", "The resistivity times λ is 8.43 × 10⁻¹⁶ Ω m² in the ab plane and 10.5 along c, with a harmonic mean of 9.03."]}, "run_times": {"this_property": ["r²SCAN single point with band energies, 5 runs (6 atoms, 486 k-points): from 13 s (bands at 90 k-points) to 25 s (bands at 320 k-points) on 4 vCPUs (AMD EPYC), summing to 95 s.", "r²SCAN single point with band energies, 2 runs (6 atoms, 486 k-points): 9 s (bands at 528 k-points) and 12 s (bands at 1,320 k-points) on 16 vCPUs (AMD EPYC).", "BoltzTraP2, band interpolation and Boltzmann transport, 4 runs (6 atoms): from 11 s (6 bands, 216 irreducible k-points) to 20 s (6 bands, 1,320 irreducible k-points) on 4 vCPUs (Intel Xeon), summing to 57 s.", "Together these used 16 vCPU-minutes."]}}